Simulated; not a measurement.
{"formula": "RbSn2Br5", "space_group": "I4/mcm", "property": "relaxed structure and ground state", "method": {"name": "revPBE+D3", "program": "dft", "in_general": "The crystal is relaxed with density functional theory in a plane-wave PAW code, using revPBE+D3, with spin. That is revPBE, a GGA functional, with the D3(BJ) correction for dispersion forces. DFT starts from a learned potential's guess (PET-MAD or PET-OMat) where that lies near the starting structure, and from the starting structure too where the guess goes far. A few collinear magnetic orders are tried wherever a moment survives, and the relaxation keeps the starting symmetry unless such an order lowers it. All this is at 0 K, for perfectly ordered crystals, without zero-point energy, spin–orbit coupling or a Hubbard U."}, "structure": {"cell": {"a": 8.327, "c": 14.717}, "sites": [["Rb", "4a", 0, 0, 0.25], ["Sn", "8h", 0.1713, 0.6713, 0], ["Br", "4c", 0, 0, 0], ["Br", "16l", 0.1575, 0.6575, 0.3655]], "relaxed_in": "revPBE+D3", "starting_structure": "a calculated one from the Materials Project", "before_relaxation": {"space_group": "I4/mcm", "cell": {"a": 8.472, "c": 15.096}, "sites": [["Rb", "4a", 0, 0, 0.25], ["Sn", "8h", 0.1815, 0.6815, 0], ["Br", "4c", 0, 0, 0], ["Br", "16l", 0.1631, 0.6631, 0.3672]]}}, "values": {"volume_Å3_per_atom": 31.89, "density_g_per_cm3": 4.7, "formation_energy_eV_per_atom": -1.083, "band_gap_eV": 2.38, "least_direct_gap_eV": 2.58, "magnetic_order": "none"}, "notes_on_the_results": {"notes": ["Relaxed RbSn₂Br₅: space group I4/mcm, 16 atoms in the primitive cell, 31.89 Å³ per atom, 4.70 g/cm³", "Neighbours: Rb has 10 Br (8 at 3.57 and 2 at 3.68 Å). Sn has 8 Br (2 at 2.83, 2 at 3.09 and 4 at 3.38 Å). Br1 has 4 Sn at 3.09 Å and 2 Rb at 3.68 Å. Br2 has 3 Sn (1 at 2.83 and 2 at 3.38 Å) and 2 Rb at 3.57 Å.", "Formation energy: −1.083 eV per atom, from bcc Rb (space group Im-3m), white Sn (space group I4_1/amd; revPBE+D3 puts this form 96 meV per atom lower than grey Sn) and solid Br₂ (space group Cmce).", "Magnetism: no moments survive from a start with parallel spins.", "Band gap (revPBE+D3): 2.38 eV, indirect, from a point near k = (0.25, 0.24, 0.93) to the zone-boundary point k = (0, 0, 1). At their nearest, the two edges' k-points lie 0.27 Å⁻¹ apart. The least direct gap is 2.58 eV, at the zone-boundary point k = (0, 0, 1). Here k is in the reciprocal axes of the conventional cell."]}, "run_times": {"this_calculation": ["revPBE+D3 single point, 2 runs (16 atoms): 9 s (16 k-points, spin-polarised) and 10 s (75 k-points) on 4 vCPUs (AMD EPYC).", "revPBE+D3 relaxation (16 atoms, 16 k-points, 7 steps): 19 s on 4 vCPUs (Intel Xeon).", "revPBE+D3 single point with band energies, 3 runs (16 atoms, 16 k-points): from 11 s (bands at 15 k-points) to 16 s (bands at 26 k-points) on 4 vCPUs (AMD EPYC), summing to 43 s.", "s-dftd3, D3 dispersion energies at several volumes (16 atoms): 2 s on 4 vCPUs (AMD EPYC).", "Together these used 5.5 vCPU-minutes."]}}